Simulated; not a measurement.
{"formula": "KCeCuTe4", "space_group": "P4/nmm", "property": "magnetic ground state among collinear orders", "method": {"name": "r²SCAN+rVV10", "program": "dft", "known_error": "On compounds of Ce, Yb and the actinides in our tests, it told rightly whether a magnet has a net moment or is an antiferromagnet in 29 of 41, and gave moments to 30 of 43 that have no magnetic order. Its competing phases and elements may have used any of our builds. Put on one zero, their energies agreed within 0.13 meV per atom in nine of ten, but about one magnetic run in fifty ended in another state."}, "notes": ["The moments are spins alone, and a site's is that within a sphere whose radius is about 0.4 of its atom's shortest bond.", "A label such as Te1 counts that element's sites, in the structure's order.", "The polarisation is averaged over about 0.1 eV.", "r²SCAN leaves the 4f electron of trivalent Ce at the Fermi level, which can make an insulator a metal. A partly filled 4f shell has several states in r²SCAN, and a calculation can end in one that is up to 0.1 eV per atom above the lowest.", "r²SCAN+rVV10 can give a metal moments that are too large, or that the real one lacks, and can choose the wrong order.", "The moment on Ce is the spin alone, without the orbital moment, which opposes the spin and is usually larger."], "caution": "Some of these results are doubtful; see the notes after them.", "values": {"magnetic_order": "ferromagnetic", "kind_of_order_is_decided_in_this_method": false, "net_moment_μB_per_formula_unit": 0.92, "magnetisation_T": 0.052, "site_moments_μB": {"Ce": 0.99, "Te1": -0.04}, "spin_polarisation_at_fermi_level_percent": 10, "list_of_orders": [{"order": "parallel spins", "energy_meV_per_magnetic_atom": 0}, {"order": "spins opposed in 3/4 of the Ce–Ce pairs at 4.43 Å, half at 5.23 Å, half at 6.26 Å and half at 17.13 Å", "energy_meV_per_magnetic_atom": 2.5}, {"order": "spins opposed in all of the Ce–Ce pairs at 4.43 Å, half at 5.23 Å, none at 6.26 Å and half at 17.13 Å", "energy_meV_per_magnetic_atom": 11.6}, {"order": "spins opposed in half of the Ce–Ce pairs at 4.43 Å, half at 5.23 Å, all at 6.26 Å and half at 17.13 Å", "energy_meV_per_magnetic_atom": 32}]}, "structure": {"origin_choice": 2, "cell": {"a": 4.425, "c": 21.108}, "sites": [["K", "2c", 0.25, 0.25, 0.1419], ["Ce", "2c", 0.25, 0.25, 0.5993], ["Cu", "2a", 0.75, 0.25, 0], ["Te", "2c", 0.25, 0.25, 0.4431], ["Te", "2c", 0.25, 0.25, 0.9299], ["Te", "4f", 0.75, 0.25, 0.2809]], "relaxed_in": "r²SCAN+rVV10", "starting_structure": "a calculated one from the Materials Project"}, "ground_state": {"method": "r²SCAN+rVV10", "program": "dft", "energy_above_hull_meV_per_atom": 0}, "notes_on_the_results": {"notes": ["By their coarse meshes of k-points, the list's energies can be several meV off.", "The magnetic order is undecided, since the lowest states are too close to rank with confidence. One of them has opposed spins and no net moment, and the values are for another. The pairs that Te bridges at over 140° are Ce–Te–Ce at 6.26 Å (148°).", "This is the lowest state found from 12 collinear starts. The list's distances and energies, per Ce, are from rougher runs with fewer k-points, on the structure relaxed from parallel spins. With the two compared states relaxed and with the full k-points, the best other state (spins opposed in all of the pairs at 4.43 Å, half at 5.23 Å, none at 6.26 Å and half at 17.13 Å) lies 2.4 meV per Ce higher. The list leaves out further states, from +33 up.", "Its bands and formation energy have no values with spin–orbit coupling, since the further runs for that didn't find the crystal's magnetic state again.", "The sizes of their spin moments in μB with the coupling, and in brackets without it, are: Ce 0.91 (0.98), net 0.86 (0.86) per formula unit."]}}